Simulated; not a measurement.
{"formula": "CsYFeCl6", "space_group": "C2", "property": "band gap", "method": {"name": "HSE06, without phonons or spin–orbit coupling", "program": "dft", "known_error": "In our tests on 44 magnetic insulators of 3d metals, HSE06 missed the measured gap, mostly an edge of absorption, by 0.7 eV on average, and was usually too wide."}, "notes": ["HSE06's band edges were sought on its k-mesh, at points where the ground state's bands lie at or near their edges, and where its own levels pointed to a narrower gap. So a place that symmetry doesn't fix is usually taken from those bands, and is only rough.", "Excitations within a partly filled d shell can absorb light far below this gap.", "Coordinates of k are in the reciprocal axes of the conventional cell.", "The remaining notes are on the crystal's structure and ground state.", "The crystal's structure is within 0.1 Å of space group P312.", "r²SCAN+U+rVV10 can choose the wrong magnetic order, or give one to a crystal that really has none.", "With a U, an order of the d orbitals can distort a crystal far more than it really does."], "caution": "The crystal's structure or ground state is in some doubt; see the notes after the results.", "values": {"band_gap_eV": 3.86, "gap_type": "direct", "valence_top_at": "near k = (0.52, 0.13, −0.46)", "conduction_bottom_at": "near k = (0.52, 0.13, −0.46)", "least_direct_gap_eV": 3.86, "sizes_of_the_largest_moments_within_atomic_spheres_μB": {"Fe": 3.63}}, "structure": {"cell": {"a": 6.659, "b": 11.499, "c": 7.714, "beta": 90.46}, "sites": [["Cs", "2a", 0, 0, 0], ["Y", "2b", 0, 0.3319, 0.5], ["Fe", "2b", 0, 0.6678, 0.5], ["Cl", "4c", 0.1311, 0.509, 0.6881], ["Cl", "4c", 0.1723, 0.8131, 0.6883], ["Cl", "4c", 0.1978, 0.1835, 0.6952]], "relaxed_in": "r²SCAN+U+rVV10 (U = 2.5 eV on Fe)", "starting_structure": "a calculated one from the Alexandria database"}, "ground_state": {"method": "r²SCAN+U+rVV10", "program": "dft", "energy_above_hull_meV_per_atom": 50, "band_gap_eV": 3.2, "magnetic_order": "ferromagnetic", "kind_of_order_is_decided_in_this_method": false}, "notes_on_the_results": {"notes": ["Both edges belong to the minority spin.", "The valence bands are as high at a point near k = (0.45, 0, −0.39), to within 0.01 eV.", "The remaining notes are on the crystal's structure and ground state.", "The crystal's relaxation began in space group P312 with 9 atoms in the primitive cell, and didn't keep that symmetry.", "The magnetic order is undecided, since the lowest states are too close to rank with confidence.", "The gap depends on the order: in r²SCAN+U+rVV10 and on the same k-points, another state, with opposed spins and no net moment, has a gap that is 0.06 eV wider."]}, "run_times": {"this_property": ["HSE06 single point with band energies (9 atoms, 3×3×3 k-mesh, bands at 8 k-points, spin-polarised): 82 s on 16 vCPUs (Intel Xeon)."]}}